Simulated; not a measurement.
{"formula": "CsBeUN3", "space_group": "P2_1/m", "property": "refractive index and optical absorption", "method": {"name": "r²SCAN by independent particles, moved to HSE06's gap, without excitons, local fields, phonons or spin–orbit coupling", "program": "dft", "known_error": "In our tests on 54 crystals with direct gaps over 1.2 eV, it missed the refractive index measured below the gap by 3% on average, while Abbe numbers were about a quarter too high, and absorption near the edge was often only half the measured."}, "notes": ["The onsets share the error of HSE06's gap. In our three tests on gaps that end in an empty f level, HSE06 without spin–orbit coupling lay 0 to 1.1 eV above the measured optical gap.", "Coordinates of k are in the reciprocal axes of the conventional cell.", "The remaining notes are on the crystal's structure and ground state.", "In our tests against measurement, r²SCAN bound U₂N₃ too strongly, by 0.12 to 0.15 eV per atom, though it had UN's formation energy right.", "The gap in r²SCAN is typically 20 to 30% too narrow, by our tests.", "With spin–orbit coupling a gap in r²SCAN is usually too narrow, so it needn't be nearer the real one than the gap without."], "caution": "Some of these results are doubtful; see the notes after them.", "structure": {"cell": {"a": 8.078, "b": 3.483, "c": 8.175, "beta": 114.52}, "sites": [["Cs", "2e", 0.2308, 0.25, 0.2737], ["Be", "2e", 0.9023, 0.25, 0.4343], ["U", "2e", 0.3397, 0.25, 0.8162], ["N", "2e", 0.059, 0.25, 0.6463], ["N", "2e", 0.6336, 0.25, 0.0026], ["N", "2e", 0.6691, 0.25, 0.3455]], "relaxed_in": "r²SCAN", "starting_structure": "a calculated one from the Alexandria database"}, "values": {"refractive_index_at_long_wavelengths": 2.36, "electronic_permittivity": 5.59, "refractive_index_at_589_nm": 2.52, "refractive_index_at_589_nm_by_polarisation": {"at 31° from a": 2.13, "at 56° from c": 2.67, "along b": 2.71}, "birefringence_at_long_wavelengths": 0.466, "birefringence_at_589_nm": 0.579, "abbe_number": 9.7, "onset_of_direct_absorption_at_1_per_μm_eV": 2.91, "onset_above_band_gap_eV": 0.32, "onset_of_direct_absorption_at_10_per_μm_eV": 3.28, "direct_absorption_at_589_nm_per_μm": 0, "efficiency_of_an_ideal_solar_cell_0.5_μm_thick_by_direct_absorption_percent": 5.5}, "ground_state": {"method": "r²SCAN", "program": "dft", "energy_above_hull_meV_per_atom": 25, "magnetic_order": "none"}, "notes_on_the_results": {"notes": ["Every transition is moved up by 1.17 eV, which makes the least direct gap 2.78 eV, as in HSE06. The band gap in HSE06 is 2.59 eV, and without phonons nothing is absorbed between the two.", "The transition across r²SCAN's least direct gap, at a point near k = (0, 0.13, 0), is weak: its Kane energy 2|p|²/m is 0.01 eV, as a mean over polarisations. No transition at that point up to 3.0 eV higher has a mean Kane energy of 1 eV.", "Some polarisation reaches 1 per μm at 2.85 eV, and at 3.05 eV all of them do, a spread of 0.20 eV. The first polarisation lies at 57° from c and the last along b, 90° apart.", "Up to 10 eV, the mean ε₂, smoothed by 0.1 eV, has peaks of 4.1 at 3.5 eV, 5.5 at 4.3 eV, 4.8 at 6.1 eV and 4.6 at 8.2 eV.", "Sunlight (AM1.5G) offers 5.2 mA/cm² above the band gap of 2.59 eV, of which a film 500 nm thick on a mirror, with no reflection at its front, absorbs 2.6 by direct transitions. With only the radiative loss of a perfect absorber with that gap, a film's efficiency would be 5.5%.", "With an empty 5f shell, the real absorption can begin far under HSE06's gap. UO₃'s begins about 1 eV under it (Wei et al., Chem. Sci. 16, 6744, 2025), and uranyl salts absorb from 2.5 eV (Skrodzki et al., Sci. Rep. 8, 11629, 2018), though our HSE06 gives UO₂F₂ a gap of 5.0 eV. If p, d or f levels of uranium form a band edge, spin–orbit coupling mixes them, which can brighten a weak or forbidden transition, though not one that parity forbids, and can shrink the spread between polarisations. r²SCAN misplaces the f levels of uranium, so the transitions from or to them are unreliable.", "Spin–orbit coupling, which is left out, narrows the least direct gap by 0.22 eV, and may move the onsets by as much. The Abbe number would be lower, with the edge so near to blue light."]}, "run_times": {"this_property": ["HSE06 single point with band energies (12 atoms, 72 k-points, bands at 5 k-points): 2.1 min on 16 vCPUs (Intel Xeon).", "r²SCAN single point with independent-particle optics (12 atoms, 80 k-points, 20-point k-mesh for the optics, 107 bands, k·p interpolation between the k-points): 42 s on 4 vCPUs (Intel Xeon).", "r²SCAN single point with independent-particle optics (12 atoms, 80 k-points, 1 k-point for the optics, 43 empty bands): 24 s on 4 vCPUs (Intel Xeon).", "Together these used 39 vCPU-minutes."]}}